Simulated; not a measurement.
{"formula": "CsIn2Bi2", "space_group": "I4/mmm", "property": "relaxed structure and formation energy", "method": {"name": "r²SCAN+rVV10", "program": "our DFT code"}, "notes": ["A learned potential took the relaxation's first steps, and DFT finished it. No distortion of lower symmetry was looked for, except any that an order of spins or orbitals brings, so the crystal may be unstable against one.", "The values with spin–orbit coupling rest on a further run, with no atom moved. All the others leave it out. In our tests on six compounds, our DFT code and VASP differed by 0.01 eV per atom on average in the coupling's effect on the formation energy.", "The hull is built from a list of measured and predicted phases of these elements, in the same method. Most of those were relaxed by a learned potential and then loosely by DFT, which in a few left the potential's cell as it was.", "Without spin–orbit coupling, which lowers free atoms of Tl, Pb, Bi and Po, the cohesive energy is too high.", "The states at the Fermi level are averaged over about 0.1 eV.", "The formation energy is relative to bcc Cs, fcc In and rhombohedral Bi.", "Our list of phases has no other structure of this formula, so none was compared."], "structure": {"cell": {"a": 5.036, "c": 14.981}, "sites": [["Cs", "2a", 0, 0, 0], ["In", "4d", 0, 0.5, 0.25], ["Bi", "4e", 0, 0, 0.3657]], "relaxed_in": "r²SCAN+rVV10", "before_relaxation": {"source": "a calculated one from the Alexandria database", "space_group": "I4/mmm", "cell": {"a": 5.275, "c": 14.06}, "sites": [["Cs", "2a", 0, 0, 0], ["In", "4d", 0, 0.5, 0.25], ["Bi", "4e", 0, 0, 0.3723]]}}, "values": {"formation_energy_eV_per_atom": -0.338, "energy_above_hull_meV_per_atom": 0, "cohesive_energy_eV_per_atom": 2.57, "band_gap_eV": 0.0, "states_at_fermi_level_per_eV_per_atom": 0.17, "unenhanced_sommerfeld_coefficient_mJ_per_K2_per_mol_of_atoms": 0.4, "density_g_per_cm3": 6.82, "volume_Å3_per_atom": 37.99, "magnetic_order": "none", "formation_energy_with_spin_orbit_eV_per_atom": -0.327, "band_gap_with_spin_orbit_eV": 0.0, "states_at_fermi_level_with_spin_orbit_per_eV_per_atom": 0.18, "dimensions_of_bonding": 3, "is_polar": false, "nearest_neighbours_Å": {"In–Bi": 3.06, "Cs–Bi": 4.09}, "neighbours": {"Cs": "8 Bi at 4.09 Å and 8 In at 4.51 Å", "In": "4 Bi at 3.06 Å, 4 In at 3.56 Å and 4 Cs at 4.51 Å", "Bi": "4 In at 3.06 Å, 1 Bi at 4.02 Å and 4 Cs at 4.09 Å"}, "lowest_mixture_of_other_formulas": [{"formula": "CsInBi2", "space_group": "C2/c", "share_of_atoms": 0.7, "formation_energy_eV_per_atom": -0.354, "structure_is_from": "Alexandria"}, {"formula": "CsIn7", "space_group": "P4/mmm", "share_of_atoms": 0.2, "formation_energy_eV_per_atom": -0.174, "structure_is_by_analogy": true}, {"formula": "InBi", "space_group": "F-43m", "share_of_atoms": 0.1, "formation_energy_eV_per_atom": -0.04, "structure_is_from": "the Materials Project"}], "energy_above_that_mixture_meV_per_atom": -51}, "notes_on_the_results": {"notes": ["The InBi in the mixture lies 13 meV per atom below a measured form, which is in space group P4/nmm (COD 9008957).", "No moments survive from a start with parallel spins."], "on_the_method": {"known_error": "On compounds with a large volume per atom in our tests, it missed measured formation enthalpies by 0.06 eV per atom and volumes by 1.7% on average. Its competing phases and elements may have used any of our builds. Put on one zero, their energies agreed within 0.13 meV per atom in nine of ten, but about one magnetic run in fifty ended in another state."}}, "run_times": {"relaxation_and_ground_state": ["The learned potential PET-MAD, first guess at the structure, which DFT may not use (5 atoms): 11 s on 4 vCPUs (AMD EPYC).", "Our DFT code, r²SCAN+rVV10 single point, 3 runs (5 atoms): from 8 s (75 k-points, spin-polarised) to 15 s (200 k-points, spin-polarised, light settings) on 4 vCPUs (Intel Xeon), summing to 31 s.", "Our DFT code, r²SCAN+rVV10 relaxation (5 atoms, 200 k-points, 7 steps): 12 s on 4 vCPUs (Intel Xeon).", "Our DFT code, r²SCAN+rVV10 relaxation (5 atoms, 512 k-points, 6 steps): 17 s on 16 vCPUs (Intel Xeon).", "Our DFT code, r²SCAN+rVV10 single point with band energies (5 atoms, 243 k-points, bands at 128 k-points): 10 s on 4 vCPUs (Intel Xeon).", "Our DFT code, r²SCAN+rVV10 single point with density of states (5 atoms, 147 k-points, 1,176-point k-mesh for the density of states): 11 s on 4 vCPUs (Intel Xeon).", "Our DFT code, r²SCAN+rVV10+SOC single point with density of states (5 atoms, 147 k-points, 1,176-point k-mesh for the density of states): 18 s on 16 vCPUs (Intel Xeon).", "Together these used 14 vCPU-minutes."]}}